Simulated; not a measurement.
{"subject": "A step of wet etching: the Ge–O bond of Ge(GeH₃)₃–OH, attacked in water by HF with H₃O⁺, with 3 further water molecules", "context": "The cluster is a free molecule that stands for one site of germanium, with no lattice to hold it. The etchant is met in acidified HF. Clusters and etchants are crossed systematically, so this needn't be a workable etch, and one step's rate isn't a film's etch rate.", "cluster_smiles": "[GeH3][Ge:1]([GeH3])([GeH3])[OH:2]", "etchant_smiles": "[FH:3].[OH3+]", "numbered_atoms": "1 is the centre, 2 leaves it, and 3 or an atom like it attacks. Protons on N, O, S and halogens are free to move, so the names are of the starting forms.", "total_charge": 1, "method": {"search": "A learned potential (OrbMol-v2), with a correction for the solvent that we fitted to DFT, searched at random for the complexes, intermediates and saddles, with protons passing directly or by way of the other molecules. It kept only paths on which the named etchant breaks the named bond, though a water may bind the centre too, and which leave the cluster's other bonds whole. So an attack by another of the molecules, on another bond or on a capping group may be faster. Most of that search ran on a quicker network that we taught to copy the potential, which then refined the lowest. All structures are closed shells, so no path by way of radicals, or of the solid's own electrons and holes, was searched.", "structures_and_vibrations": "B3LYP-D4 in PySCF, in a C-PCM continuum of water with SMD's radii (but at least 2 Å for metals), then converged the lowest candidates, followed each saddle downhill to both its ends by relaxations in short steps, and gave the vibrations, by differences of its forces. Its basis is def2-SVP on H to F, and def2-TZVP on heavier atoms without the main groups' f functions, with diffuse functions on N, chalcogens and halogens. Every structure, vibration and energy here is from DFT or beyond. ", "energies": "Final energies are single points by PySCF, in the def2-TZVPD basis with density fitting, in SMD's continuum of water at 25 °C, with SMD18's radii for Br and I and at least 2 Å for each metal. Elements past Kr have def2's scalar-relativistic core potentials, and there is no other relativity, no spin–orbit coupling and no counterpoise correction. The second continuum is C-PCM, with 1.2 times the van der Waals radii (1.32 Å for H, and at least 2.4 Å for metals) and no surface tensions. The values in a vacuum are on the same structures. There most ions with two or more negative charges don't bind their last electrons, which only the basis holds in. CCSD(T) is a composite estimate of its basis limit in a vacuum, with ωB97M-V's solvation energy added: Hartree–Fock in quadruple zeta, MP2's correlation extrapolated from triple and quadruple zeta (both by PySCF), and Psi4's DLPNO-CCSD(T) less its local MP2 in triple zeta, with its normal cut-offs, but for a tight one on pairs and looser ones on triples. The bases are jun-cc-pV(n+d)Z for H, B to F and Al to Cl, cc-pwCVnZ for the d block, and aug-cc-pwCVnZ less its highest diffuse shell for the heavier p block, with core potentials from Cu on. The d block's outer cores and the heavier p block's d shells are correlated, and other cores are frozen. On 14 small reactions of ours, the local approximation was 0.014 eV (0.6% of their mean size) from canonical CCSD(T) on average, and at most 0.04 eV (3%), and bound every complex a little too weakly.", "charges_and_bond_orders": "Charges, Wiberg's bond orders (both in intrinsic atomic orbitals) and frontier levels are ωB97M-V's in SMD. Atoms are numbered by their lines in that point's own structure, and angles are in degrees.", "free_energies": "A free energy adds to each method's energy the zero-point and thermal terms of a rigid rotor and harmonic oscillator, with Grimme's free-rotor entropy for soft modes, at 1 mol/L. Each state is the lowest arrangement that was found for it, with no symmetry number or entropy of conformers, so values are for one bond. Changes of conformer and of hydrogen bonds, the moves of protons away from an intermediate's centre or within the reactants' and products' complexes, and a metal's uptake of water are all taken to be fast.", "barriers_and_rates": "The barrier is the largest rise in free energy along the path, from the separate reactants, their complex, or any intermediate that is reached before that rise's top. B3LYP-D4, with estimated thermal terms, judges which minima off the path are so reached. But where such a minimum seemed deep enough to raise the barrier, and its way in lay within about 30 kJ/mol of that top, ωB97M-V at 25 °C settles it for all methods. Every method's barrier is along the path that is lowest by ωB97M-V, which needn't be its own lowest. Rates are Eyring's, with no tunnelling or recrossing. The continuum is that of pure water at 25 °C at every temperature, which is a rough stand-in for a hot or concentrated bath, and its own entropy is counted in the energy. Bringing molecules together costs a gas's entropy here, so a barrier from the separate reactants probably grows too fast with temperature, by roughly 15 kJ/mol in 100 K, and these rates give no reliable activation energy."}, "known_errors": "These calculations missed their check against measurements, in every method. On 31 measured rates of molecules in water, ωB97M-V's barriers are 13 kJ/mol (17%) off on average, which is over a hundredfold in rate. It orders 49 of 53 clearly different pairs of molecules' rates rightly, but its differences are about as far off as the measured ones are large. Against 19 etch rates of Si, Ge and their compounds, each taken as one site's barrier, it's 27 kJ/mol (30%) off, and orders only 16 of 21 clear pairs rightly, so it doesn't predict selectivities. Its 22 activation energies are 30 kJ/mol (51%) too low on average. No molecule tested an oxidation, fluoride's attack on Si, or any bond of Si or Ge but Si–O, and nothing tested HfO₂, ZrO₂, a low-k film or any III–V compound but AlN. In our own tests, three new searches in place of the one, with an earlier and less thorough way of following them up, moved 102 barriers by 4 kJ/mol (6%) on average, 13 of them by over 10, and by at most 26. Converging and vibrating the structures again in a triple-zeta basis on every atom moved 21 smaller cases' barriers by 1.2 kJ/mol (1.4%) on average, and by at most 4. The forces leave out the grid's response. Adding it, on a finer grid, moved 34 structures' free energies by 0.3 kJ/mol on average (0.4% of a typical barrier), and by at most 3.", "separate_reactants": {"about": "The zero of every level is the cluster alone at 1 mol/L, and the etchant together with its waters at 1 mol/L, each in the continuum. That leaves out the coming together of HF and H₃O⁺ from a dilute bath, whose free energy is +21 kJ/mol by ωB97M-V at 1 mol/L, from three waters round each.", "cluster": {"centre": "Ge2", "centre's_charge": 0.46, "centre's_neighbours": [{"atoms": "Ge2–O1", "group": "OH, which leaves", "length_ang": 1.853, "bond_order": 0.73, "charge": -0.89, "hydrogen_bonds_accepted": 0}, {"atoms": "Ge2–Ge3", "group": "GeH₃", "length_ang": 2.44, "bond_order": 0.97, "charge": 0.28, "angle_from_the_leaving_atom": 103}, {"atoms": "Ge2–Ge4", "group": "GeH₃", "length_ang": 2.448, "bond_order": 0.95, "charge": 0.26, "angle_from_the_leaving_atom": 108}, {"atoms": "Ge2–Ge5", "group": "GeH₃", "length_ang": 2.448, "bond_order": 0.95, "charge": 0.26, "angle_from_the_leaving_atom": 108}], "highest_filled_eV": -8.948, "lowest_empty_eV": 0.971}, "etchant_with_its_waters": {"molecules": "HF + H₃O⁺ + 3 H₂O", "highest_filled_eV": -12.274, "imaginary_modes_counted_as_real_per_cm": ["30i"]}}, "mechanism": "associative: the centre takes a new group, and the bond breaks afterwards", "lowest_path_found": [{"point": "the reactants' complex", "molecules": "Ge₄H₁₁O⁺ + HF + 4 H₂O", "free_energy_at_25_C_kJ_per_mol": {"ωB97M-V": 2.2, "PBE0-D3(BJ)": 1.9, "r²SCAN-D4": 9.4, "LC-ωPBE-D3(BJ)": 2.7, "ωB97M-V in C-PCM": 20.8}, "energy_without_thermal_terms_by_ωB97M-V_kJ_per_mol": -63.1, "centre": "Ge2", "centre's_charge": 0.39, "centre's_neighbours": [{"atoms": "Ge2–O5", "group": "OH₂, which leaves", "length_ang": 1.946, "bond_order": 0.57, "charge": -0.68, "hydrogen_bonds_accepted": 0}, {"atoms": "Ge2–Ge1", "group": "GeH₃", "length_ang": 2.447, "bond_order": 0.97, "charge": 0.31, "angle_from_the_leaving_atom": 101}, {"atoms": "Ge2–Ge3", "group": "GeH₃", "length_ang": 2.444, "bond_order": 0.97, "charge": 0.31, "angle_from_the_leaving_atom": 100}, {"atoms": "Ge2–Ge4", "group": "GeH₃", "length_ang": 2.446, "bond_order": 0.97, "charge": 0.29, "angle_from_the_leaving_atom": 104}]}, {"point": "saddle 1", "what": "Between the two ends of its descents, Ge2–F6 forms and H21 moves from F6 to O9.", "unstable_mode_per_cm": "104i", "that_mode_mostly_changes": ["Ge2–F6", "O9–H21", "F6–H21"], "free_energy_at_25_C_kJ_per_mol": {"ωB97M-V": 10.1, "PBE0-D3(BJ)": 20.3, "r²SCAN-D4": 19.7, "LC-ωPBE-D3(BJ)": 15.5, "ωB97M-V in C-PCM": 14.5}, "energy_without_thermal_terms_by_ωB97M-V_kJ_per_mol": -53.3, "centre": "Ge2", "centre's_charge": 0.39, "centre's_neighbours": [{"atoms": "Ge2–O5", "group": "OH₂, which leaves", "length_ang": 2.087, "bond_order": 0.42, "charge": -0.69, "hydrogen_bonds_accepted": 0}, {"atoms": "Ge2–Ge1", "group": "GeH₃", "length_ang": 2.443, "bond_order": 0.97, "charge": 0.31, "angle_from_the_leaving_atom": 94}, {"atoms": "Ge2–Ge3", "group": "GeH₃", "length_ang": 2.442, "bond_order": 0.97, "charge": 0.32, "angle_from_the_leaving_atom": 95}, {"atoms": "Ge2–Ge4", "group": "GeH₃", "length_ang": 2.446, "bond_order": 0.97, "charge": 0.3, "angle_from_the_leaving_atom": 95}, {"atoms": "Ge2–F6", "group": "FH", "length_ang": 2.378, "bond_order": 0.17, "charge": -0.57, "hydrogen_bonds_accepted": 0, "angle_from_the_leaving_atom": 176}], "other_changing_bonds": [{"atoms": "F6–H21", "length_ang": 1.119, "bond_order": 0.43}, {"atoms": "O9–H21", "length_ang": 1.231, "bond_order": 0.4}]}, {"point": "intermediate 1", "what": "an adduct", "molecules": "Ge₄H₁₁OF + H₃O⁺ + 3 H₂O", "free_energy_at_25_C_kJ_per_mol": {"ωB97M-V": 3.9, "PBE0-D3(BJ)": 14.6, "r²SCAN-D4": 13.2, "LC-ωPBE-D3(BJ)": 9.8, "ωB97M-V in C-PCM": 9.3}, "energy_without_thermal_terms_by_ωB97M-V_kJ_per_mol": -60.5, "centre": "Ge2", "centre's_charge": 0.44, "centre's_neighbours": [{"atoms": "Ge2–O5", "group": "OH₂, which leaves", "length_ang": 2.488, "bond_order": 0.18, "charge": -0.75, "hydrogen_bonds_accepted": 0}, {"atoms": "Ge2–Ge1", "group": "GeH₃", "length_ang": 2.443, "bond_order": 0.97, "charge": 0.3, "angle_from_the_leaving_atom": 83}, {"atoms": "Ge2–Ge3", "group": "GeH₃", "length_ang": 2.446, "bond_order": 0.97, "charge": 0.29, "angle_from_the_leaving_atom": 88}, {"atoms": "Ge2–Ge4", "group": "GeH₃", "length_ang": 2.444, "bond_order": 0.96, "charge": 0.29, "angle_from_the_leaving_atom": 82}, {"atoms": "Ge2–F6", "group": "F", "length_ang": 1.956, "bond_order": 0.42, "charge": -0.6, "hydrogen_bonds_accepted": 1, "angle_from_the_leaving_atom": 178}]}, {"point": "saddle 2", "what": "Between the two ends of its descents, Ge2–O5 breaks and H28 moves from O9 to O8.", "unstable_mode_per_cm": "239i", "that_mode_mostly_changes": ["O8–H28", "O9–H28"], "free_energy_at_25_C_kJ_per_mol": {"ωB97M-V": 4.3, "PBE0-D3(BJ)": 14.7, "r²SCAN-D4": 12.6, "LC-ωPBE-D3(BJ)": 10.1, "ωB97M-V in C-PCM": 6.4}, "energy_without_thermal_terms_by_ωB97M-V_kJ_per_mol": -56.9, "centre": "Ge2", "centre's_charge": 0.44, "centre's_neighbours": [{"atoms": "Ge2–O5", "group": "OH₂, which leaves", "length_ang": 2.507, "bond_order": 0.17, "charge": -0.75, "hydrogen_bonds_accepted": 0}, {"atoms": "Ge2–Ge1", "group": "GeH₃", "length_ang": 2.445, "bond_order": 0.97, "charge": 0.29, "angle_from_the_leaving_atom": 87}, {"atoms": "Ge2–Ge3", "group": "GeH₃", "length_ang": 2.443, "bond_order": 0.97, "charge": 0.3, "angle_from_the_leaving_atom": 83}, {"atoms": "Ge2–Ge4", "group": "GeH₃", "length_ang": 2.446, "bond_order": 0.96, "charge": 0.29, "angle_from_the_leaving_atom": 83}, {"atoms": "Ge2–F6", "group": "F", "length_ang": 1.95, "bond_order": 0.42, "charge": -0.6, "hydrogen_bonds_accepted": 1, "angle_from_the_leaving_atom": 179}], "other_changing_bonds": [{"atoms": "O8–H28", "length_ang": 1.273, "bond_order": 0.36}, {"atoms": "O9–H28", "length_ang": 1.152, "bond_order": 0.47}]}, {"point": "the products' complex", "molecules": "Ge₄H₉F + H₃O⁺ + 4 H₂O", "free_energy_at_25_C_kJ_per_mol": {"ωB97M-V": -8.9, "PBE0-D3(BJ)": -6.0, "r²SCAN-D4": -1.8, "LC-ωPBE-D3(BJ)": -4.3, "ωB97M-V in C-PCM": 9.2}, "energy_without_thermal_terms_by_ωB97M-V_kJ_per_mol": -73.0, "centre": "Ge2", "centre's_charge": 0.47, "centre's_neighbours": [{"atoms": "Ge2–O5", "group": "OH₃, which leaves", "length_ang": 4.751, "bond_order": 0, "charge": -0.61, "hydrogen_bonds_accepted": 0}, {"atoms": "Ge2–Ge1", "group": "GeH₃", "length_ang": 2.449, "bond_order": 0.96, "charge": 0.28}, {"atoms": "Ge2–Ge3", "group": "GeH₃", "length_ang": 2.447, "bond_order": 0.96, "charge": 0.3}, {"atoms": "Ge2–Ge4", "group": "GeH₃", "length_ang": 2.448, "bond_order": 0.96, "charge": 0.29}, {"atoms": "Ge2–F6", "group": "F", "length_ang": 1.876, "bond_order": 0.52, "charge": -0.56, "hydrogen_bonds_accepted": 2}]}], "barrier": {"at_25_C_kJ_per_mol": {"ωB97M-V": 10.1, "PBE0-D3(BJ)": 20.3, "r²SCAN-D4": 19.7, "LC-ωPBE-D3(BJ)": 15.5, "ωB97M-V in C-PCM": 20.8}, "range_over_the_methods_kJ_per_mol": 10.7, "that_range_as_percent_of_ωB97M-V's_barrier": 106, "by_ωB97M-V_it_runs": "from the separate reactants to saddle 1", "its_parts_by_ωB97M-V_kJ_per_mol": {"energy_in_a_vacuum": -110.5, "the_continuum": 57.1, "zero_point_energy": 8.1, "thermal_enthalpy": 2.2, "minus_T_times_entropy": 53.1}, "the_same_rise_by_the_structures'_B3LYP-D4_kJ_per_mol": 15.8}, "rates": [{"celsius": 25, "barrier_by_ωB97M-V_kJ_per_mol": 10.1, "log10_of_the_rate_per_second_with_1_mol_per_L_of_etchant_with_its_parts_together": {"ωB97M-V": 11.0, "PBE0-D3(BJ)": 9.2, "r²SCAN-D4": 9.3, "LC-ωPBE-D3(BJ)": 10.1, "ωB97M-V in C-PCM": 9.1}}, {"celsius": 80, "barrier_by_ωB97M-V_kJ_per_mol": 20.3, "log10_of_the_rate_per_second_with_1_mol_per_L_of_etchant_with_its_parts_together": {"ωB97M-V": 9.9, "PBE0-D3(BJ)": 8.4, "r²SCAN-D4": 8.4, "LC-ωPBE-D3(BJ)": 9.1, "ωB97M-V in C-PCM": 8.3}}], "net_reaction": {"about": "That bond's reaction with the neutral reagent, between separate molecules in the continuum with no explicit water, each at 1 mol/L but for water, which is pure. Against eight measured equilibria, ωB97M-V's net reactions are 28 kJ/mol (109%) too favourable for the four in which HF replaces a borate's OH, and 6 (47%) off on average for the rest. Against the NBS tables (Wagman et al., J. Phys. Chem. Ref. Data 11, Suppl. 2, 1982), ωB97M-V in SMD hydrates a lone HF 14 kJ/mol (43%) too weakly, and a water 4 kJ/mol (16%) too strongly, which by itself makes the side with HF too high.", "smiles": "F + [OH][Ge]([GeH3])([GeH3])[GeH3] >> O + [F][Ge]([GeH3])([GeH3])[GeH3]", "free_energy_at_25_C_kJ_per_mol": {"ωB97M-V": -33.4, "PBE0-D3(BJ)": -30.2, "r²SCAN-D4": -33.3, "LC-ωPBE-D3(BJ)": -31.9, "CCSD(T)": -28.2, "ωB97M-V in C-PCM": -28.9}, "energy_without_thermal_terms_by_ωB97M-V_kJ_per_mol": -41.8}, "starts_in_the_search": 10620, "series": ["Ge–OH, with H or GeH₃ on the centre, in which what changes is the number of GeH₃ groups on the centre", "Ge(GeH₃)₃–OH with each etchant"], "structures_ang": {"the separate cluster": ["O 1.808 0.984 -0.810", "Ge 0.306 0.133 -0.140", "Ge 0.783 -2.222 -0.567", "Ge 0.159 0.662 2.246", "Ge -1.631 0.958 -1.389", "H 1.740 1.945 -0.694", "H 2.061 -2.662 0.175", "H -0.398 -3.080 -0.070", "H 0.976 -2.472 -2.077", "H 1.419 0.174 2.992", "H 0.029 2.186 2.452", "H -1.077 -0.023 2.864", "H -1.779 2.484 -1.209", "H -2.918 0.277 -0.878", "H -1.479 0.656 -2.895"], "the reactants' complex": ["Ge -0.662 2.407 -2.087", "Ge -0.363 1.478 0.158", "Ge -1.570 2.605 1.958", "Ge 1.887 0.722 0.752", "O -1.387 -0.171 0.028", "F 0.327 -3.034 2.452", "O 1.419 -3.030 0.310", "O 1.435 -0.439 -3.136", "O -1.701 -1.242 2.334", "O -0.180 -1.856 -1.526", "H 0.705 2.826 -2.655", "H -1.591 3.633 -2.023", "H -1.291 1.328 -2.986", "H -3.055 2.744 1.577", "H -0.951 4.001 2.155", "H -1.443 1.795 3.263", "H 1.821 -0.105 2.048", "H 2.496 -0.137 -0.371", "H 2.769 1.965 0.979", "H -0.965 -0.851 -0.599", "H -0.965 -1.882 2.462", "H 0.799 -3.020 1.536", "H 2.210 -2.467 0.339", "H 0.833 -2.623 -0.384", "H 0.950 0.138 -3.747", "H 1.902 0.172 -2.542", "H -1.555 -0.543 2.993", "H -1.520 -0.621 0.942", "H -0.738 -2.448 -2.056", "H 0.386 -1.346 -2.171"], "saddle 1": ["Ge 1.525 0.068 -1.509", "Ge -0.214 -1.279 -0.446", "Ge -0.276 -3.663 -0.968", "Ge -1.494 -0.558 1.510", "O -1.684 -0.742 -1.826", "F 1.545 -1.935 1.014", "O -0.111 2.972 -0.176", "O 0.943 2.003 2.223", "O 2.372 -0.181 2.341", "O -2.133 1.794 -1.660", "H 2.195 0.997 -0.485", "H 0.914 0.906 -2.648", "H 2.583 -0.890 -2.090", "H 1.052 -4.086 -1.625", "H -0.477 -4.466 0.330", "H -1.441 -3.953 -1.935", "H -2.782 -1.407 1.548", "H -1.885 0.925 1.386", "H -0.697 -0.786 2.804", "H -1.892 0.257 -1.789", "H 1.941 -1.095 1.637", "H 0.652 3.089 -0.767", "H -0.401 3.876 0.029", "H -1.404 2.216 -1.143", "H 0.181 1.916 2.816", "H 0.563 2.293 1.361", "H 3.265 0.059 2.044", "H 1.805 0.654 2.248", "H -2.526 -1.211 -1.697", "H -2.118 2.228 -2.527"], "intermediate 1": ["Ge 0.615 0.957 3.622", "Ge -0.073 0.379 1.350", "Ge 0.215 2.119 -0.345", "Ge -0.301 -2.004 0.855", "O 2.346 -0.136 1.082", "F -1.983 0.724 1.591", "O -3.363 0.417 -0.492", "O -2.228 -1.049 -2.079", "O 2.540 -0.930 -1.546", "O 0.182 -0.393 -2.956", "H 1.005 -0.315 4.401", "H 1.834 1.900 3.571", "H -0.539 1.666 4.360", "H 1.519 1.935 -1.139", "H 0.261 3.483 0.376", "H -0.983 2.121 -1.313", "H 0.306 -2.374 -0.508", "H -1.796 -2.380 0.861", "H 0.422 -2.806 1.956", "H 2.487 -0.394 0.139", "H -2.817 0.552 0.354", "H -2.808 -0.238 -1.202", "H -3.472 1.291 -0.906", "H 0.226 0.552 -3.164", "H -2.173 -1.946 -1.713", "H -1.293 -0.793 -2.343", "H 3.290 -0.538 -2.023", "H 2.704 -1.887 -1.571", "H 2.882 0.662 1.210", "H 0.994 -0.576 -2.427"], "saddle 2": ["Ge -1.752 -1.297 0.298", "Ge 0.572 -0.899 0.945", "Ge 1.297 -1.916 3.045", "Ge 1.951 0.938 0.107", "O -0.293 0.882 2.483", "F 1.287 -2.268 -0.246", "O -1.394 2.689 0.712", "O 0.367 0.504 -3.093", "O 0.869 -1.836 -2.707", "O -1.662 1.602 -1.845", "H -1.845 -1.516 -1.224", "H -2.672 -0.134 0.707", "H -2.232 -2.583 1.005", "H 1.800 -3.351 2.793", "H 2.434 -1.086 3.673", "H 0.116 -1.964 4.035", "H 2.793 1.483 1.279", "H 2.898 0.398 -0.981", "H 1.111 2.087 -0.473", "H -0.994 0.518 3.045", "H 1.055 -2.017 -1.730", "H -0.788 3.445 0.653", "H -2.241 3.071 0.996", "H -1.549 1.959 -0.933", "H -0.407 0.883 -2.568", "H 0.146 0.625 -4.031", "H 1.683 -2.046 -3.197", "H 0.617 -0.724 -2.871", "H -0.742 1.547 1.908", "H -2.424 1.005 -1.790"], "the products' complex": ["Ge 1.817 -1.340 0.438", "Ge 0.400 -0.865 -1.503", "Ge 0.160 -2.742 -3.055", "Ge 0.638 1.324 -2.572", "O -0.718 2.179 1.969", "F -1.321 -0.771 -0.763", "O -1.563 -1.946 1.733", "O -0.912 0.085 3.394", "O -2.179 1.731 -0.094", "O 1.749 2.497 1.219", "H 3.284 -1.145 0.009", "H 1.487 -0.393 1.601", "H 1.602 -2.798 0.886", "H -0.873 -2.401 -4.146", "H -0.300 -3.991 -2.280", "H 1.528 -3.015 -3.707", "H 0.724 2.456 -1.532", "H 1.926 1.305 -3.416", "H -0.578 1.573 -3.485", "H -1.288 2.028 1.128", "H 0.252 2.286 1.678", "H -0.885 -2.640 1.753", "H -1.512 -1.578 0.827", "H -1.155 -0.684 2.810", "H -1.632 0.162 4.040", "H -0.798 1.328 2.557", "H -1.970 2.327 -0.832", "H -1.923 0.837 -0.406", "H 1.767 2.463 0.248", "H 2.272 1.729 1.500"]}, "run_times": ["search by a learned potential (OrbMol-v2) plus a model of solvation (30 atoms): 697 s on 32 vCPUs (AMD EPYC).", "convergence of saddles, with the descents to their ends, by B3LYP-D4 in C-PCM water, in PySCF, 2 runs (30 atoms): 687 to 1,211 s each on 16 vCPUs (AMD EPYC).", "relaxation of the lowest candidates by B3LYP-D4 in C-PCM water, in PySCF, 3 runs (30 atoms): 740 to 1,072 s each on 16 vCPUs (AMD EPYC, Intel Xeon).", "vibrations by B3LYP-D4 in C-PCM water, in PySCF, 5 runs (30 atoms): 898 to 1,384 s each on 32 vCPUs (AMD EPYC, Intel Xeon).", "search by a learned potential (OrbMol-v2) plus a model of solvation, 3 runs (14 to 15 atoms): 25 to 392 s each on 16 vCPUs (AMD EPYC).", "relaxation of the lowest candidates by B3LYP-D4 in C-PCM water, in PySCF, 2 runs (14 to 15 atoms): 65 to 80 s each on 8 vCPUs (AMD EPYC).", "vibrations by B3LYP-D4 in C-PCM water, in PySCF, 2 runs (14 to 15 atoms): 234 to 257 s each on 16 vCPUs (AMD EPYC, Intel Xeon).", "relaxation of the lowest candidates by B3LYP-D4 in C-PCM water, in PySCF, 3 runs (2 to 15 atoms): 12 to 165 s each on 4 vCPUs (AMD EPYC, Intel Xeon).", "vibrations by B3LYP-D4 in C-PCM water, in PySCF, 3 runs (2 to 15 atoms): 7 to 311 s each on 4 vCPUs (AMD EPYC).", "search by a learned potential (OrbMol-v2) plus a model of solvation, 2 runs (2 to 3 atoms): 10 to 11 s each on 4 vCPUs (AMD EPYC).", "def2-TZVPD single points in PySCF, in four functionals in SMD water, and in ωB97M-V also in C-PCM and a vacuum, 5 runs (30 atoms): 786 to 906 s each on 8 vCPUs (AMD EPYC, Intel Xeon).", "def2-TZVPD single points in PySCF, in four functionals in SMD water, and in ωB97M-V also in C-PCM and a vacuum, 5 runs (2 to 15 atoms): 11 to 275 s each on 4 vCPUs (AMD EPYC)."]}